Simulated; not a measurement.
{"formula": "Ga2ZrBr4Cl2", "space_group": "C2/m", "property": "relaxed structure and formation energy", "method": {"name": "r²SCAN+rVV10", "program": "dft"}, "notes": ["The hull is built from a list of measured and predicted phases of these elements, in the same method. Most of those were relaxed by a learned potential and then loosely by DFT, which in a few left the potential's cell as it was.", "In our tests the cohesive energies of 22 transition metals missed by 0.4 eV per atom on average, and a compound carries its elements' errors in proportion.", "Our list of phases has no other structure of this formula, so none was compared.", "The gap of a halide in r²SCAN+rVV10 is typically 25 to 35% too narrow, by our tests."], "caution": "Some of these results are doubtful; see the notes after them.", "values": {"formation_energy_eV_per_atom": -1.255, "energy_above_hull_meV_per_atom": 65, "cohesive_energy_eV_per_atom": 3.54, "band_gap_eV": 2.51, "gap_is_direct": false, "least_direct_gap_eV": 2.75, "density_g_per_cm3": 3.81, "volume_Å3_per_atom": 30.08, "magnetic_order": "none", "dimensions_of_bonding": 3, "is_polar": false, "nearest_neighbours_Å": {"Zr–Cl": 2.45, "Zr–Br": 2.64, "Ga–Br": 2.92}, "neighbours": {"Ga": "4 Br (2 at 2.92 and 2 at 3.30 Å) and 1 Cl at 2.96 Å", "Zr": "2 Cl at 2.45 Å and 4 Br at 2.64 Å [ZrCl₂Br₄ octahedron]", "Br": "1 Zr at 2.64 Å and 2 Ga at 2.92 and 3.30 Å", "Cl": "1 Zr at 2.45 Å and 1 Ga at 2.96 Å (Zr–Cl–Ga 158°)"}, "shortest_distances_of_other_pairs_Å": {"Ga–Zr": 3.98}, "lowest_mixture_of_other_formulas": [{"formula": "ZrBr2Cl2", "space_group": "P2/c", "share_of_atoms": 0.556, "formation_energy_eV_per_atom": -1.873, "structure_is_from": "OQMD"}, {"formula": "GaBr2", "space_group": "C2/m", "share_of_atoms": 0.333, "formation_energy_eV_per_atom": -0.838, "structure_is_from": "Alexandria"}, {"formula": "Ga", "share_of_atoms": 0.111}], "energy_above_that_mixture_meV_per_atom": 65}, "structure": {"cell": {"a": 12.081, "b": 7.354, "c": 6.222, "beta": 101.63}, "sites": [["Ga", "4i", 0.2848, 0, 0.7699], ["Zr", "2a", 0, 0, 0], ["Br", "8j", 0.101, 0.2498, 0.8033], ["Cl", "4i", 0.1616, 0, 0.3082]], "relaxed_in": "r²SCAN+rVV10", "before_relaxation": {"source": "a calculated one from the Alexandria database", "space_group": "C2/m", "cell": {"a": 13.035, "b": 7.628, "c": 6.869, "beta": 111.25}, "sites": [["Ga", "4i", 0.2505, 0, 0.7843], ["Zr", "2a", 0, 0, 0], ["Br", "8j", 0.0865, 0.2439, 0.827], ["Cl", "4i", 0.1713, 0, 0.3124]]}}, "notes_on_the_results": {"notes": ["DFT reaches this structure both by itself and after a learned potential has taken the relaxation's first steps. No distortion of lower symmetry was looked for, except any that an order of spins or orbitals brings, so the crystal may be unstable against one.", "The crystal's relaxation moved far from the starting structure.", "Through its 4 Br and 1 Cl, Ga shares edges with 2 Ga and 1 Zr, and corners with 3 Zr. Through its 4 Br and 2 Cl, Zr shares edges with 2 Ga, and corners with 6 Ga.", "The formation energy is relative to α-Ga, ω-Zr (lower in r²SCAN+rVV10 than its usual form), solid Br₂ and Cl₂ molecules.", "No moments survive from a start with parallel spins.", "The band gap is indirect, from a point near k = (1, 0.2, 0) to Γ. The least direct gap lies at the zone-boundary point k = (1, 0, 0). Here k is in the reciprocal axes of the conventional cell."], "on_the_method": {"known_error": "On compounds with a large volume per atom in our tests, it missed measured formation enthalpies by 0.06 eV per atom and volumes by 1.7% on average. Its competing phases and elements may have used any of our builds. Put on one zero, their energies agreed within 0.13 meV per atom in nine of ten, but about one magnetic run in fifty ended in another state."}}, "run_times": {"relaxation_and_ground_state": ["The learned potential PET-MAD, first guess at the structure, which DFT may not use (9 atoms): 9 s on 4 vCPUs (Intel Xeon).", "r²SCAN+rVV10 single point, 2 runs (9 atoms, spin-polarised): 15 s (36 k-points) and 15 s (30 k-points) on 4 vCPUs (Intel Xeon).", "r²SCAN+rVV10 relaxation, 2 runs (9 atoms): 5 s (150 k-points, 2 steps) and 10 s (36 k-points, 9 steps) on 16 vCPUs.", "r²SCAN+rVV10 relaxation, 2 runs (9 atoms, 24 k-points): 13 s (6 steps) and 15 s (7 steps) on 4 vCPUs (Intel Xeon).", "r²SCAN+rVV10 single point with band energies (9 atoms, 36 k-points, bands at 84 k-points): 5 s on 16 vCPUs (Intel Xeon).", "r²SCAN+rVV10 single point with band energies (9 atoms, 36 k-points, bands at 26 k-points): 9 s on 4 vCPUs (Intel Xeon).", "Together these used 10 vCPU-minutes."]}}